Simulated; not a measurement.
{"material": "amorphous Sb₂₄S₇₆", "nominal_atomic_percent": {"S": 76.0, "Sb": 24.0}, "how_its_cells_were_made": "A learned potential (a NEP) cooled 6 melts of about 100 atoms (starting temperature 1200 K) at 0.7 K/ps, under 0.3 GPa, and another, PET-MAD, annealed them. VASP, in r²SCAN+rVV10 without spin, then relaxed each glass's atoms and volume at 0 K. The melts were cooled under a load, which was chosen to bring six trial glasses near their measured densities. So fast a quench leaves more disorder than a real glass has, and the composition may really crystallise or unmix.", "cell": "Number 3 of 6. One cell's values scatter about the glass's.", "atoms_in_the_cell": {"S": 76, "Sb": 24}, "structure": {"method": "A learned potential's quench, last relaxed in r²SCAN+rVV10 by our DFT code.", "cubic_cell_side_angstrom": 13.997, "positions_angstrom": {"S": [[13.36, 9.36, 2.35], [9.79, 2.7, 10.43], [1.93, 12.24, 3.17], [4.85, 7.19, 6.12], [4.71, 4.16, 0.47], [8.34, 13.88, 11.34], [8.8, 0.99, 0.77], [9.79, 5.91, 12.44], [2.86, 13.99, 3.62], [13.36, 3.56, 13.44], [6.7, 13.24, 6.64], [13.72, 4.02, 9.72], [1.66, 9.65, 9.93], [5.35, 2.34, 4.93], [13.19, 3.33, 7.96], [0.49, 1.81, 13.72], [3.51, 11.04, 2.53], [0.41, 12.45, 0.18], [12.44, 13.79, 7.63], [8.55, 6.69, 5.96], [6.41, 13.13, 3.13], [8.19, 1.46, 10.0], [3.31, 13.79, 7.1], [9.72, 13.78, 4.52], [2.72, 2.62, 9.43], [12.34, 7.7, 8.93], [6.94, 1.26, 13.87], [2.67, 4.07, 5.54], [0.71, 5.04, 13.21], [4.14, 1.22, 11.95], [7.09, 11.32, 9.77], [4.67, 7.89, 1.34], [4.44, 6.66, 9.43], [3.32, 10.66, 13.11], [8.49, 2.45, 6.84], [1.69, 5.89, 5.66], [8.9, 12.19, 10.34], [1.39, 1.08, 9.78], [13.67, 8.75, 12.77], [11.8, 6.15, 1.65], [6.24, 6.87, 12.36], [13.68, 0.51, 6.24], [8.72, 3.12, 4.9], [7.78, 5.18, 9.42], [8.6, 4.13, 1.36], [2.19, 3.4, 3.65], [3.46, 3.12, 11.27], [13.15, 11.98, 8.42], [10.46, 10.13, 7.91], [11.39, 12.54, 4.63], [0.06, 7.08, 7.93], [12.02, 4.93, 10.64], [11.99, 7.08, 5.24], [12.52, 10.18, 11.86], [2.91, 7.27, 12.43], [11.21, 6.0, 9.11], [11.99, 13.66, 11.92], [10.53, 11.45, 1.26], [6.15, 9.53, 4.4], [4.79, 5.77, 7.63], [6.04, 11.2, 11.55], [12.94, 3.92, 4.08], [4.59, 10.38, 8.04], [1.34, 5.78, 1.08], [3.49, 0.6, 1.75], [13.02, 13.62, 4.31], [7.02, 10.2, 1.12], [1.76, 10.4, 6.08], [4.97, 0.36, 10.32], [9.83, 8.67, 3.28], [0.37, 2.47, 3.87], [9.15, 9.26, 12.34], [12.39, 10.46, 7.26], [9.16, 10.95, 6.55], [6.58, 5.55, 3.05], [9.73, 2.75, 0.26]], "Sb": [[2.49, 8.71, 0.49], [4.22, 9.44, 11.24], [7.8, 11.09, 3.32], [12.67, 0.17, 0.25], [2.95, 13.16, 9.43], [13.98, 12.22, 11.77], [5.97, 1.58, 7.09], [13.73, 6.96, 2.82], [6.79, 4.62, 5.35], [8.27, 7.4, 13.69], [13.36, 5.29, 6.24], [10.12, 6.29, 3.73], [11.21, 9.0, 1.23], [9.1, 13.52, 6.93], [4.14, 5.7, 2.3], [8.19, 4.19, 11.67], [6.41, 2.89, 1.77], [3.92, 11.64, 5.96], [7.03, 8.55, 6.46], [8.68, 11.32, 13.63], [6.86, 7.3, 10.03], [0.9, 7.5, 10.98], [2.67, 8.82, 7.69], [5.01, 12.68, 1.2]]}}, "density": {"method": "The volume that VASP's r²SCAN+rVV10 gave after the learned potential's quench.", "known_error": "It was about 4% under the measured density in 32 chalcogenide glasses and films.", "g_per_cm3": 3.24}, "thermal_conductivity": {"method": "Calculated by the harmonic theory of Allen and Feldman, in r²SCAN+rVV10 without spin, by our plane-wave PAW DFT code. That relaxed the cell's atoms again at its volume, to 0.003 eV/Å, and found its force constants by perturbation theory, at 300 eV and Γ. They were interpolated to 4×4×4 wavevectors, with the long-ranged forces of the Born charges. A mode's diffusivity sums its couplings to the others by the heat flux, and we gave that sum's delta function a Gaussian's standard deviation of 0.52 meV, which is four spacings of the lower half of the modes. The modes have Bose–Einstein statistics, and the structure is frozen at every temperature. Anharmonicity, the long free paths of sound waves, any electrons' heat and a film's interfaces are left out.", "known_error": "It usually reads low, and it failed its check on changes. For about 35 chalcogenide glasses and films at room temperature, it gave a median of about 0.75 of the measured value, and 0.6 to 1.15 for eight in ten. Most bulk selenides read about 0.7, as did Ge₂Sb₂Te₅, the best-measured film, while one laboratory's films and two Te-rich glasses mostly read high. It followed the changes among bulk Ge–Ga–Se glasses, but among like tellurides it did worse than assuming none. Other temperatures are unchecked, and many such glasses soften or crystallise below 600 K.", "at_300_k_w_per_m_k": 0.162, "along_x_y_and_z_at_300_k_w_per_m_k": [0.151, 0.18, 0.154], "by_temperature_w_per_m_k": {"100 K": 0.139, "150 K": 0.151, "200 K": 0.157, "250 K": 0.16, "300 K": 0.162, "400 K": 0.163, "500 K": 0.164, "600 K": 0.165}}, "run_times": ["r²SCAN+rVV10 relaxation, perturbation theory with a field and Allen–Feldman sums in our DFT code (100 atoms): 673 s on 16 vCPUs (AMD EPYC)."]}